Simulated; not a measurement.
{"series": "the reactions of one O vacancy (at O216, a vacancy of O) in a stack of amorphous Al₂O₃ on SnO(001), by the reagent", "what_changes": "the reagent", "about": "These values are gathered from the members' own records, and the series may have further members that aren't given here. A pair of members is compared in the methods that have both. The methods disagree on it if two put it in opposite orders, each by more than any stated margin, and it's otherwise too close to tell if one is within that margin. Signs are counted likewise. A percentage is null where the mean size is within the margin. Agreement between methods doesn't show that they're right.", "quantities": [{"quantity": "the barrier from the start, in eV", "methods_and_checks": [{"for": ["H that leaves"], "about": "Plane-wave PAW DFT, with waves that fade out about a cutoff of 510 eV and end at 561, the one k-point (¼, ¼, ¼) and 0.01 eV of Gaussian smearing. A learned potential proposed each route, and r²SCAN and HSE06 each relaxed its ends and its elastic band, unless a member's note says otherwise. The other hybrids are single points on HSE06's path, and the other functionals on r²SCAN's. Each member has its own lowest route, so the partner atoms can differ, as well as what the series changes. A route has a start and an end. Each is this route's own local minimum, with the reactants or the products side by side, and their lowest form can lie well under it. In this stack r²SCAN has rVV10 and HSE06 has D3(BJ), and the others have no dispersion. Against 10 measured activation energies of H₂'s reaction with dangling bonds and of the H's loss, with zero-point terms, HSE06 was 0.35 eV off on average (16% of their size). That missed our marks, but beat predicting no change between like cases. The others' mean misses were: HISS 0.36 eV (17%), r²SCAN 0.39 eV (18%). At the Si and Ge of a channel, its barriers counted from H₂ in the gas were on average 0.33 eV too low (21%), and its energies to free an H atom 0.48 eV too high (18%). Some of the measured barriers count from H₂ dissolved in the oxide, which could move that first error by 0.1 eV (6%) either way. Those are all in Si, SiGe, SiC or SiO₂, and no other material's, passivant's or step's energy was checked."}, {"for": ["H₂"], "about": "Plane-wave PAW DFT, with waves that fade out about a cutoff of 510 eV and end at 561, the one k-point (¼, ¼, ¼) and 0.01 eV of Gaussian smearing. A learned potential proposed each route, and r²SCAN and HSE06 each relaxed its ends and its elastic band, unless a member's note says otherwise. The other hybrids are single points on HSE06's path, and the other functionals on r²SCAN's. Each member has its own lowest route, so the partner atoms can differ, as well as what the series changes. A route has a start and an end. Each is this route's own local minimum, with the reactants or the products side by side, and their lowest form can lie well under it. A site alone was relaxed once from the clean stack's structure, with no search for lower forms. In this stack r²SCAN has rVV10 and HSE06 has D3(BJ), and the others have no dispersion. Against 10 measured activation energies of H₂'s reaction with dangling bonds and of the H's loss, with zero-point terms, HSE06 was 0.35 eV off on average (16% of their size). That missed our marks, but beat predicting no change between like cases. The others' mean misses were: HISS 0.36 eV (17%), r²SCAN 0.39 eV (18%). At the Si and Ge of a channel, its barriers counted from H₂ in the gas were on average 0.33 eV too low (21%), and its energies to free an H atom 0.48 eV too high (18%). Some of the measured barriers count from H₂ dissolved in the oxide, which could move that first error by 0.1 eV (6%) either way. Those are all in Si, SiGe, SiC or SiO₂, and no other material's, passivant's or step's energy was checked."}], "members": [{"member": "H that leaves", "note": "The step is H in the O vacancy → the vacancy + H on a nearby anion, in a cell of charge +1. In HSE06 the program warned that an end may lie above its minimum, which would make the barrier from it too low. In r²SCAN the end lies under 0.03 eV below the top, and so is hardly a minimum. In r²SCAN another route's end, with the products placed otherwise, lies 0.94 eV under this one's, so the barrier from there is that much higher.", "HSE06": 2.21, "HISS": 2.45, "r²SCAN": 2.27}, {"member": "H₂", "note": "The step is the O vacancy + H₂ → 2 H on its cations. In r²SCAN another route's end, with the products placed otherwise, lies 0.17 eV under this one's, so the barrier from there is that much higher.", "HSE06": 0.48, "HISS": 0.5, "r²SCAN": 0.49, "RPBE": 0.56}], "agreement": {"margin": 0.05, "all methods": {"on_each_member's_sign": {"agree": 2, "disagree": 0}, "on_each_pair's_order": {"agree": 1, "disagree": 0}}, "HISS against HSE06": {"on_each_member's_sign": {"agree": 2, "disagree": 0}, "on_each_pair's_order": {"agree": 1, "disagree": 0}, "mean_difference": 0.13, "mean_absolute_difference_as_percent_of_the_mean_size": 9.7, "mean_absolute_difference_in_changes_between_members_as_percent_of_their_mean_size": 12.7}, "r²SCAN against HSE06": {"on_each_member's_sign": {"agree": 2, "disagree": 0}, "on_each_pair's_order": {"agree": 1, "disagree": 0}, "mean_difference": 0.035, "mean_absolute_difference_as_percent_of_the_mean_size": 2.6, "mean_absolute_difference_in_changes_between_members_as_percent_of_their_mean_size": 2.9}}}, {"quantity": "the reverse barrier, in eV", "methods_and_checks": [{"for": ["H that leaves"], "about": "Plane-wave PAW DFT, with waves that fade out about a cutoff of 510 eV and end at 561, the one k-point (¼, ¼, ¼) and 0.01 eV of Gaussian smearing. A learned potential proposed each route, and r²SCAN and HSE06 each relaxed its ends and its elastic band, unless a member's note says otherwise. The other hybrids are single points on HSE06's path, and the other functionals on r²SCAN's. Each member has its own lowest route, so the partner atoms can differ, as well as what the series changes. A route has a start and an end. Each is this route's own local minimum, with the reactants or the products side by side, and their lowest form can lie well under it. In this stack r²SCAN has rVV10 and HSE06 has D3(BJ), and the others have no dispersion. Against 10 measured activation energies of H₂'s reaction with dangling bonds and of the H's loss, with zero-point terms, HSE06 was 0.35 eV off on average (16% of their size). That missed our marks, but beat predicting no change between like cases. The others' mean misses were: HISS 0.36 eV (17%), r²SCAN 0.39 eV (18%). At the Si and Ge of a channel, its barriers counted from H₂ in the gas were on average 0.33 eV too low (21%), and its energies to free an H atom 0.48 eV too high (18%). Some of the measured barriers count from H₂ dissolved in the oxide, which could move that first error by 0.1 eV (6%) either way. Those are all in Si, SiGe, SiC or SiO₂, and no other material's, passivant's or step's energy was checked."}, {"for": ["H₂"], "about": "Plane-wave PAW DFT, with waves that fade out about a cutoff of 510 eV and end at 561, the one k-point (¼, ¼, ¼) and 0.01 eV of Gaussian smearing. A learned potential proposed each route, and r²SCAN and HSE06 each relaxed its ends and its elastic band, unless a member's note says otherwise. The other hybrids are single points on HSE06's path, and the other functionals on r²SCAN's. Each member has its own lowest route, so the partner atoms can differ, as well as what the series changes. A route has a start and an end. Each is this route's own local minimum, with the reactants or the products side by side, and their lowest form can lie well under it. A site alone was relaxed once from the clean stack's structure, with no search for lower forms. In this stack r²SCAN has rVV10 and HSE06 has D3(BJ), and the others have no dispersion. Against 10 measured activation energies of H₂'s reaction with dangling bonds and of the H's loss, with zero-point terms, HSE06 was 0.35 eV off on average (16% of their size). That missed our marks, but beat predicting no change between like cases. The others' mean misses were: HISS 0.36 eV (17%), r²SCAN 0.39 eV (18%). At the Si and Ge of a channel, its barriers counted from H₂ in the gas were on average 0.33 eV too low (21%), and its energies to free an H atom 0.48 eV too high (18%). Some of the measured barriers count from H₂ dissolved in the oxide, which could move that first error by 0.1 eV (6%) either way. Those are all in Si, SiGe, SiC or SiO₂, and no other material's, passivant's or step's energy was checked."}], "members": [{"member": "H that leaves", "note": "The step is H in the O vacancy → the vacancy + H on a nearby anion, in a cell of charge +1. In HSE06 the program warned that an end may lie above its minimum, which would make the barrier from it too low. In r²SCAN the end lies under 0.03 eV below the top, and so is hardly a minimum. In r²SCAN another route's end, with the products placed otherwise, lies 0.94 eV under this one's, so the barrier from there is that much higher.", "HSE06": 0.09, "HISS": 0.12, "r²SCAN": 0.02}, {"member": "H₂", "note": "The step is the O vacancy + H₂ → 2 H on its cations. In r²SCAN another route's end, with the products placed otherwise, lies 0.17 eV under this one's, so the barrier from there is that much higher.", "HSE06": 1.55, "HISS": 1.75, "r²SCAN": 1.52, "RPBE": 1.31}], "agreement": {"margin": 0.05, "all methods": {"on_each_member's_sign": {"agree": 1, "disagree": 0, "too_close_to_tell": 1}, "on_each_pair's_order": {"agree": 1, "disagree": 0}}, "HISS against HSE06": {"on_each_member's_sign": {"agree": 2, "disagree": 0}, "on_each_pair's_order": {"agree": 1, "disagree": 0}, "mean_difference": 0.115, "mean_absolute_difference_as_percent_of_the_mean_size": 14.0, "mean_absolute_difference_in_changes_between_members_as_percent_of_their_mean_size": 11.6}, "r²SCAN against HSE06": {"on_each_member's_sign": {"agree": 1, "disagree": 0, "too_close_to_tell": 1}, "on_each_pair's_order": {"agree": 1, "disagree": 0}, "mean_difference": -0.05, "mean_absolute_difference_as_percent_of_the_mean_size": 6.1, "mean_absolute_difference_in_changes_between_members_as_percent_of_their_mean_size": 2.7}}}, {"quantity": "the reaction energy, in eV", "methods_and_checks": [{"for": ["H that leaves"], "about": "Plane-wave PAW DFT, with waves that fade out about a cutoff of 510 eV and end at 561, the one k-point (¼, ¼, ¼) and 0.01 eV of Gaussian smearing. A learned potential proposed each route, and r²SCAN and HSE06 each relaxed its ends and its elastic band, unless a member's note says otherwise. The other hybrids are single points on HSE06's path, and the other functionals on r²SCAN's. Each member has its own lowest route, so the partner atoms can differ, as well as what the series changes. A route has a start and an end. Each is this route's own local minimum, with the reactants or the products side by side, and their lowest form can lie well under it. In this stack r²SCAN has rVV10 and HSE06 has D3(BJ), and the others have no dispersion. Against 10 measured activation energies of H₂'s reaction with dangling bonds and of the H's loss, with zero-point terms, HSE06 was 0.35 eV off on average (16% of their size). That missed our marks, but beat predicting no change between like cases. The others' mean misses were: HISS 0.36 eV (17%), r²SCAN 0.39 eV (18%). At the Si and Ge of a channel, its barriers counted from H₂ in the gas were on average 0.33 eV too low (21%), and its energies to free an H atom 0.48 eV too high (18%). Some of the measured barriers count from H₂ dissolved in the oxide, which could move that first error by 0.1 eV (6%) either way. Those are all in Si, SiGe, SiC or SiO₂, and no other material's, passivant's or step's energy was checked."}, {"for": ["H₂"], "about": "Plane-wave PAW DFT, with waves that fade out about a cutoff of 510 eV and end at 561, the one k-point (¼, ¼, ¼) and 0.01 eV of Gaussian smearing. A learned potential proposed each route, and r²SCAN and HSE06 each relaxed its ends and its elastic band, unless a member's note says otherwise. The other hybrids are single points on HSE06's path, and the other functionals on r²SCAN's. Each member has its own lowest route, so the partner atoms can differ, as well as what the series changes. A route has a start and an end. Each is this route's own local minimum, with the reactants or the products side by side, and their lowest form can lie well under it. A site alone was relaxed once from the clean stack's structure, with no search for lower forms. In this stack r²SCAN has rVV10 and HSE06 has D3(BJ), and the others have no dispersion. Against 10 measured activation energies of H₂'s reaction with dangling bonds and of the H's loss, with zero-point terms, HSE06 was 0.35 eV off on average (16% of their size). That missed our marks, but beat predicting no change between like cases. The others' mean misses were: HISS 0.36 eV (17%), r²SCAN 0.39 eV (18%). At the Si and Ge of a channel, its barriers counted from H₂ in the gas were on average 0.33 eV too low (21%), and its energies to free an H atom 0.48 eV too high (18%). Some of the measured barriers count from H₂ dissolved in the oxide, which could move that first error by 0.1 eV (6%) either way. Those are all in Si, SiGe, SiC or SiO₂, and no other material's, passivant's or step's energy was checked."}], "members": [{"member": "H that leaves", "note": "The step is H in the O vacancy → the vacancy + H on a nearby anion, in a cell of charge +1. In HSE06 the program warned that an end may lie above its minimum, which would make the barrier from it too low. In r²SCAN the end lies under 0.03 eV below the top, and so is hardly a minimum. In r²SCAN another route's end, with the products placed otherwise, lies 0.94 eV under this one's, so the barrier from there is that much higher.", "HSE06": 2.12, "HISS": 2.33, "r²SCAN": 2.25}, {"member": "H₂", "note": "The step is the O vacancy + H₂ → 2 H on its cations. In r²SCAN another route's end, with the products placed otherwise, lies 0.17 eV under this one's, so the barrier from there is that much higher.", "HSE06": -1.06, "HISS": -1.24, "r²SCAN": -1.03, "RPBE": -0.75}], "agreement": {"margin": 0.05, "all methods": {"on_each_member's_sign": {"agree": 2, "disagree": 0}, "on_each_pair's_order": {"agree": 1, "disagree": 0}}, "HISS against HSE06": {"on_each_member's_sign": {"agree": 2, "disagree": 0}, "on_each_pair's_order": {"agree": 1, "disagree": 0}, "mean_difference": 0.015, "mean_absolute_difference_as_percent_of_the_mean_size": 12.3, "mean_absolute_difference_in_changes_between_members_as_percent_of_their_mean_size": 12.3}, "r²SCAN against HSE06": {"on_each_member's_sign": {"agree": 2, "disagree": 0}, "on_each_pair's_order": {"agree": 1, "disagree": 0}, "mean_difference": 0.08, "mean_absolute_difference_as_percent_of_the_mean_size": 5.0, "mean_absolute_difference_in_changes_between_members_as_percent_of_their_mean_size": 3.1}}}]}